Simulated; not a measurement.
{"title": "Selective deposition: binding and first reactions of MeSH [methanethiol] on bare Ru(0001)", "notation": "A star marks what is bound to the surface.", "series": [{"series": "Selective deposition: MeSH [methanethiol] on each surface", "what_changes": "the surface"}, {"series": "Selective deposition: each inhibitor on bare Ru(0001)", "what_changes": "the inhibitor"}], "method": {"slab": "The slab was cut from the bulk crystal, with 4 atomic layers. The lowest 2 are held at the bulk's places. For this record DFT relaxed all but the 32 held atoms of the slab's 64 (Ru₆₄), in a periodic cell of 10.79 by 10.79 Å at 120° (1.01 nm²) that is 25 Å high.", "dft": "Plane-wave PAW DFT, with a cutoff of 510 eV (around which the plane waves fade out), a 3×3 mesh of k-points shifted from Γ by 0.5 and 0.5 of a step, Gaussian smearing of 0.2 eV and a dipole correction. Each gas is one molecule in a box, at the same cutoff. Structures were converged on r²SCAN+rVV10's own forces, to 0.03 eV/Å unless a doubt says otherwise, by our optimiser, in which a learned potential only chooses the next point. Each energy is then a single point with a search for lower electronic states, magnetic ones included. The values in optB88-vdW, rev-vdW-DF2 and RPBE are such single points on r²SCAN+rVV10's structures, and not those methods' own minima or saddles. RPBE has no dispersion term, so can put a state that dispersion binds, as it does a large adsorbed molecule, far too high.", "search_for_poses": "Poses of the whole molecule were proposed by the learned potential PET-MAD-S 1.6.0 and another learned potential, from 208 starts and by brief heating. DFT relaxed 6 of the lowest. The bound state is the lowest that stayed whole, of those and of the reactions' own starts, and a lower one may exist.", "search_for_reactions": "The sorts of reaction were chosen by rule, from the molecule's groups and the face's sites. Each was searched with the potential PET-MAD (PET-MAD-S 1.6, learned from r²SCAN without spin), with D3(BJ) added, from many docked starts at a few sites of each kind and from the lowest poses, by climbing from half-made bonds and by driving them. DFT followed the likeliest paths of the likeliest sorts, going by their tops and by how firmly their products are held. A product is its own path's, and a lower one may lie at another site. A saddle has a negative curvature in DFT, and was followed down on both sides. No barrier was searched for between the gas, the bound state and a path's own start. A lower path, or another reaction altogether, may exist.", "warnings": "The optimiser's points go through the program's interface for dynamics, which can warn of a trajectory's energy whenever the search jumps to an unrelated structure. A real change of electronic state at a given structure shows against its single point, and is then listed as a doubt.", "states": "All of these are r²SCAN+rVV10's, unless a key names another method. An atom's number is its place in the cell, and a bonded neighbour is any atom within about 1.3 times the sum of the covalent radii, which at a saddle can be a mere contact. Energies count from the surface before the step, with any arriving gas far away. An imaginary wavenumber is from DFT's curvature along a direction that the optimiser's model gave, so its size is a lower limit. Where a molecule has no bound empty level, its LUMO is a state of its box. A d band's centre is taken from 10 eV below the Fermi level to 5 eV above. The dipole is the whole cell's, and is positive where its positive end is on top. Lists of vibrations hold the other atoms still, and so can give a smaller imaginary one. Positions are those of the molecule and the atoms that hold it, with the vacuum along +z."}, "known_errors": ["This method's transition states missed our check against measurements: r²SCAN+rVV10 put 18 of 19, mostly of small molecules on silicon and metals, lower against the gas than experiments do, and was off by 0.38 eV on average (76% of their mean size, or 3.7 decades in a rate at 250 °C), and rev-vdW-DF2 by 0.30 eV (59%). A second check judged r²SCAN+rVV10's mean errors by pass marks that we fixed beforehand. Its measurements are mostly of small molecules, and its desorptions mostly of weakly bound ones, near 200 K. The 55 free-energy barriers to desorption from metals were 22% off, mostly too high, which passes, but is no better than guessing one value for all (rev-vdW-DF2 was 30% off, mostly too low, and misses). Without Au and Ag r²SCAN+rVV10's error is 32%, which would miss. The 31 on bare oxides and graphite were 18% off, which passes (rev-vdW-DF2 was 29% off, and misses). The 20 prefactors of desorption were 1.5 decades off, mostly too high, which only just passes, but is no better than guessing one value for all. The 16 free-energy barriers to a first reaction on metals were 26% off, mostly too low, which misses (rev-vdW-DF2 was 26% off, mostly too low, and misses). The 14 free-energy barriers to a layer's decomposition on metals were 51% off, mostly too high, which misses, and is no better than guessing one value for all (rev-vdW-DF2 was 50% off, and misses). The worst was four times too high, in a perfect layer that left its fragments no free site, and 3 more layers gave no value. The 10 chances that a precursor reacts at a collision were 4.2 decades off, too high in 8, which misses, and is no better than guessing one value for all (rev-vdW-DF2 was 4.0 decades off, too high in 8, and misses). About half of those references are our estimates from the dose that saturates a face, whereas the calculation is for its best site. The 12 chances that H₂ or CH₄ reacts at a collision with a metal were 1.6 decades off, too high in 12, which passes (rev-vdW-DF2 was 1.0 decades off, too high in 10, and passes). The 43 full layers' densities were 27% off, which misses. On metals the outcome was right for 42 of 43 molecules that react on heating, and 18 of 27 that leave whole, which misses. Another 5 of its slowest cases hadn't ended. No rate was checked for a precursor of Mo, Ru or Hf, on a native oxide, or for any precursor on a layer.", "In r²SCAN+rVV10, 39 bound states moved by 0.02 eV on average (1% of the binding), and by 0.2 eV at most. The tops of 34 fastest reactions moved by 0.11 eV (11% of the barrier): four were lower by 0.1 to 0.5 eV, and three were higher, the worst by 0.8 and 1.2 eV. Once a slower reaction's top fell by 0.5 eV, which made it the fastest. Both searches share their potentials and their rules for sites, so they can miss the same path.", "Outside the rates, energies are electronic ones, extrapolated to no smearing, with no zero-point, thermal or entropy terms and no spin–orbit coupling. They hold for this slab and coverage, and the slab's size wasn't varied for this case.", "The face is one ideal slab, without steps, defects or impurities other than any that its description names, and it carries one such molecule in each cell.", "These are calculated steps on ideal slabs, and no forecast of whether or where a film grows, even where the methods agree. A rule that we built on such steps called 22 of 50 published cases of selective deposition rightly (44%), where always saying “no selectivity” gets 25."], "binding": {"value": {"quantity": "adsorption energy, which is negative where it binds. With its sign turned it's the barrier to desorption, if none lies in the way of adsorption", "eV": {"r²SCAN+rVV10": -1.8, "optB88-vdW": -1.47, "rev-vdW-DF2": -1.57, "RPBE": -0.71}, "agreement": "The slab's 3 methods with dispersion agree on the sign, and span 0.33 eV, or 18% of r²SCAN+rVV10's value. RPBE, without dispersion, has the same sign as r²SCAN+rVV10."}, "relaxed_poses_above_the_lowest_in_r²SCAN+rVV10_eV": "0.00 (it reacted), 0.16 (it reacted), 1.42, 1.42, 1.48, 1.70. These are the relaxations' own energies, before any search for a lower magnetic state.", "held_by": "2 bonds between its S and the face's Ru", "shortest_distances_Å": {"its S to the face's Ru": 2.31}, "states": {"the surface alone": {"bonded_neighbours_Å": {"Ru49": "9 Ru at 2.57 to 2.70", "Ru61": "9 Ru at 2.57 to 2.70"}, "bader_charges_e": {"Ru49": -0.06, "Ru61": -0.06}, "work_function_eV": 5.15, "d_band_centres_from_the_fermi_level_eV": {"Ru49": -1.65, "Ru61": -1.65}, "dipole_e_Å": 0.02}, "the free molecule": {"bonded_neighbours_Å": {"S66": "H70 1.34, C65 1.81"}, "bader_charges_e": {"S66": 0.02}, "homo_lumo_gap_eV": {"r²SCAN+rVV10": 5.39}}, "the bound molecule": {"bonded_neighbours_Å": {"Ru49": "S66 2.31, 9 Ru at 2.63 to 2.76", "Ru61": "S66 2.31, 9 Ru at 2.62 to 2.76", "S66": "H70 1.36, C65 1.82, Ru49 2.31, Ru61 2.31"}, "bader_charges_e": {"Ru49": 0.02, "Ru61": 0.02, "S66": -0.05, "sum over the atoms from the gas": 0.01}, "work_function_eV": 4.1, "dipole_e_Å": 0.6}}, "vibrations": {"method": "r²SCAN+rVV10, harmonic, with imaginary wavenumbers written as negative", "moving_atoms": "CH4S", "zero_point_energy_less_the_reactants_eV": 0.05, "wavenumbers_per_cm": [3145, 3113, 3008, 2466, 1437, 1431, 1312, 1072, 931, 817, 664, 551, 266, 230, 176, 140, 88, 73]}, "positions_Å": "Ru49 1.36 0.79 12.37; Ru61 -1.37 0.79 12.37; C65 -0.01 -0.46 15.56; S66 0.00 0.79 14.23; H67 -0.93 -0.37 16.12; H68 0.05 -1.43 15.06; H69 0.87 -0.30 16.19; H70 -0.01 1.87 15.06"}, "reactions": [{"sort": "scission of its S–H bond", "equation": "MeSH → SMe* + H*, by S–H scission", "reacting_bonds": {"where_the_path's_search_began": "over one Ru atom", "bonds_to_break": ["S66–H70"], "pairs_that_the_search_drew_together": ["H70–Ru50", "S66–Ru50"]}, "outcome": "One saddle was found on the path.", "values": [{"quantity": "barrier, from the bound molecule to the highest saddle", "eV": {"r²SCAN+rVV10": 0.17, "optB88-vdW": 0.22, "rev-vdW-DF2": 0.18, "RPBE": 0.19}, "agreement": "The slab's 3 methods with dispersion span 0.05 eV, or 29% of r²SCAN+rVV10's value."}, {"quantity": "energy of the highest saddle, from the reactants apart", "eV": {"r²SCAN+rVV10": -1.63, "optB88-vdW": -1.25, "rev-vdW-DF2": -1.39, "RPBE": -0.52}, "agreement": "The slab's 3 methods with dispersion agree on the sign, and span 0.38 eV, or 23% of r²SCAN+rVV10's value. RPBE, without dispersion, has the same sign as r²SCAN+rVV10."}, {"quantity": "reaction energy with all the products on the surface, from the reactants apart", "eV": {"r²SCAN+rVV10": -3.22, "optB88-vdW": -2.72, "rev-vdW-DF2": -2.89, "RPBE": -1.99}, "agreement": "The slab's 3 methods with dispersion agree on the sign, and span 0.50 eV, or 16% of r²SCAN+rVV10's value. RPBE, without dispersion, has the same sign as r²SCAN+rVV10."}], "notes": ["In the potential, 9 of the 43 paths that were found reached the product with no saddle."], "states": [{"state": "the path's start", "is": "a minimum", "energy_eV": -1.8, "lengths_Å": {"S66–H70": 1.36, "H70–Ru50": 3.07, "S66–Ru50": 3.08}, "bonded_neighbours_Å": {"Ru50": "9 Ru at 2.55 to 2.75", "S66": "H70 1.36, C65 1.82, Ru54 2.31, Ru55 2.31", "H70": "S66 1.36"}, "bader_charges_e": {"Ru50": -0.05, "S66": -0.05, "H70": -0.01, "sum over the atoms from the gas": 0.01}, "work_function_eV": 4.1, "dipole_e_Å": 0.6, "other_bonds_since_the_reactants": "Ru54–S66 and Ru55–S66 formed"}, {"state": "the saddle", "is": "a saddle", "energy_eV": -1.63, "lengths_Å": {"S66–H70": 1.43, "H70–Ru50": 2.14, "S66–Ru50": 2.61}, "imaginary_wavenumber_per_cm": 132, "bonded_neighbours_Å": {"Ru50": "9 Ru at 2.57 to 2.78, S66 2.61", "S66": "H70 1.43, C65 1.83, Ru54 2.27, Ru55 2.27, Ru50 2.61", "H70": "S66 1.43"}, "bader_charges_e": {"Ru50": -0.03, "S66": -0.13, "H70": -0.03, "sum over the atoms from the gas": -0.05}, "work_function_eV": 4.1, "dipole_e_Å": 0.6, "other_bonds_since_the_reactants": "Ru54–S66 and Ru55–S66 formed"}, {"state": "the path's end", "is": "a minimum", "energy_eV": -3.22, "lengths_Å": {"S66–H70": 3.21, "H70–Ru50": 1.82, "S66–Ru50": 2.29}, "bonded_neighbours_Å": {"Ru50": "H70 1.82, S66 2.29, 9 Ru at 2.63 to 2.79", "S66": "C65 1.82, Ru55 2.28, Ru54 2.28, Ru50 2.29", "H70": "Ru50 1.82, Ru61 1.92, Ru62 1.93"}, "bader_charges_e": {"Ru50": 0.14, "S66": -0.35, "H70": -0.28, "sum over the atoms from the gas": -0.52}, "work_function_eV": 4.28, "dipole_e_Å": 0.5, "other_bonds_since_the_reactants": "Ru54–S66, Ru55–S66, Ru61–H70 and Ru62–H70 formed"}], "vibrations_at_its_top": {"method": "r²SCAN+rVV10, harmonic, with imaginary wavenumbers written as negative", "moving_atoms": "CH4S", "zero_point_energy_less_the_reactants_eV": -0.0, "wavenumbers_per_cm": [3155, 3151, 3035, 1852, 1440, 1438, 1294, 1005, 914, 739, 636, 539, 249, 244, 172, 153, 67, -107]}, "positions_Å": {"the saddle": "Ru50 -0.05 3.09 12.34; Ru54 2.73 3.08 12.36; Ru55 1.33 5.50 12.36; C65 2.12 4.34 15.83; S66 1.62 4.06 14.09; H67 1.35 4.94 16.32; H68 2.25 3.37 16.31; H69 3.06 4.88 15.77; H70 0.41 3.36 14.41", "the path's end": "Ru50 -0.04 3.10 12.40; Ru54 2.75 3.08 12.35; Ru55 1.35 5.52 12.35; Ru61 -1.36 0.75 12.32; Ru62 -2.73 3.12 12.32; C65 1.28 3.85 15.79; S66 1.39 3.92 13.98; H67 0.37 4.36 16.09; H68 1.26 2.80 16.08; H69 2.16 4.36 16.20; H70 -1.34 2.34 13.41"}}, {"sort": "a reaction in which its S–H bond parts", "equation": "MeSH → CH₃S* + H*", "reacting_bonds": {"where_the_path's_search_began": "as in a pose that reacted while it was relaxed", "bonds_to_break": ["S66–H70"], "pairs_that_the_search_drew_together": ["S66–Ru55", "H70–Ru62"]}, "outcome": "One saddle was found on the path.", "values": [{"quantity": "barrier, from the bound molecule to the highest saddle", "eV": {"r²SCAN+rVV10": 0.17, "optB88-vdW": 0.22, "rev-vdW-DF2": 0.18, "RPBE": 0.19}, "agreement": "The slab's 3 methods with dispersion span 0.05 eV, or 29% of r²SCAN+rVV10's value."}, {"quantity": "energy of the highest saddle, from the reactants apart", "eV": {"r²SCAN+rVV10": -1.63, "optB88-vdW": -1.25, "rev-vdW-DF2": -1.39, "RPBE": -0.52}, "agreement": "The slab's 3 methods with dispersion agree on the sign, and span 0.38 eV, or 23% of r²SCAN+rVV10's value. RPBE, without dispersion, has the same sign as r²SCAN+rVV10."}, {"quantity": "reaction energy with all the products on the surface, from the reactants apart", "eV": {"r²SCAN+rVV10": -3.22, "optB88-vdW": -2.72, "rev-vdW-DF2": -2.89, "RPBE": -1.99}, "agreement": "The slab's 3 methods with dispersion agree on the sign, and span 0.50 eV, or 16% of r²SCAN+rVV10's value. RPBE, without dispersion, has the same sign as r²SCAN+rVV10."}], "states": [{"state": "the saddle", "is": "a saddle", "energy_eV": -1.63, "lengths_Å": {"S66–H70": 1.43, "S66–Ru55": 2.28, "H70–Ru62": 3.78}, "imaginary_wavenumber_per_cm": 128, "bonded_neighbours_Å": {"Ru55": "S66 2.28, 9 Ru at 2.61 to 2.79", "Ru62": "9 Ru at 2.56 to 2.71", "S66": "H70 1.43, C65 1.83, Ru54 2.28, Ru55 2.28, Ru50 2.62", "H70": "S66 1.43"}, "bader_charges_e": {"Ru55": 0.02, "Ru62": -0.07, "S66": -0.13, "H70": -0.03, "sum over the atoms from the gas": -0.05}, "work_function_eV": 4.09, "dipole_e_Å": 0.6, "other_bonds_since_the_reactants": "Ru50–S66 and Ru54–S66 formed"}, {"state": "the path's end", "is": "a minimum", "energy_eV": -3.22, "lengths_Å": {"S66–H70": 3.22, "S66–Ru55": 2.28, "H70–Ru62": 1.93}, "bonded_neighbours_Å": {"Ru55": "S66 2.28, 9 Ru at 2.59 to 2.81", "Ru62": "H70 1.93, 9 Ru at 2.57 to 2.74", "S66": "C65 1.82, Ru55 2.28, Ru54 2.28, Ru50 2.29", "H70": "Ru50 1.82, Ru61 1.92, Ru62 1.93"}, "bader_charges_e": {"Ru55": 0.05, "Ru62": 0.02, "S66": -0.35, "H70": -0.28, "sum over the atoms from the gas": -0.52}, "work_function_eV": 4.28, "dipole_e_Å": 0.5, "other_bonds_since_the_reactants": "Ru50–S66, Ru50–H70, Ru54–S66 and Ru61–H70 formed"}]}, {"sort": "scission of one of its C–H bonds", "equation": "MeSH → CH₃S* + H*, by C–H scission", "reacting_bonds": {"where_the_path's_search_began": "at a C bonded to three H and one S, with the molecule's H brought to a Ru atom bonded to nine Ru, and its C to a Ru atom bonded to nine Ru", "bonds_to_break": ["C65–H68"], "pairs_that_the_search_drew_together": ["H68–Ru51", "C65–Ru56"]}, "outcome": "One saddle was found on the path. The product has a lower form, which a learned potential found and DFT relaxed, and the way to it wasn't calculated. The reaction energy is that form's.", "values": [{"quantity": "barrier, from the bound molecule to the highest saddle", "eV": {"r²SCAN+rVV10": 0.6, "optB88-vdW": 0.72, "rev-vdW-DF2": 0.61, "RPBE": 0.82}, "agreement": "The slab's 3 methods with dispersion span 0.12 eV, or 20% of r²SCAN+rVV10's value."}, {"quantity": "energy of the highest saddle, from the reactants apart", "eV": {"r²SCAN+rVV10": -1.2, "optB88-vdW": -0.75, "rev-vdW-DF2": -0.96, "RPBE": 0.11}, "agreement": "The slab's 3 methods with dispersion agree on the sign, and span 0.45 eV, or 37% of r²SCAN+rVV10's value. RPBE, without dispersion, has the opposite sign to r²SCAN+rVV10."}, {"quantity": "reaction energy with all the products on the surface, from the reactants apart", "eV": {"r²SCAN+rVV10": -2.11, "optB88-vdW": -1.61, "rev-vdW-DF2": -1.8, "RPBE": -0.7}, "agreement": "The slab's 3 methods with dispersion agree on the sign, and span 0.50 eV, or 24% of r²SCAN+rVV10's value. RPBE, without dispersion, has the same sign as r²SCAN+rVV10."}], "states": [{"state": "the saddle", "is": "a saddle", "energy_eV": -1.2, "lengths_Å": {"C65–H68": 1.43, "H68–Ru51": 3.3, "C65–Ru56": 2.28}, "imaginary_wavenumber_per_cm": 873, "bonded_neighbours_Å": {"Ru51": "9 Ru at 2.54 to 2.74", "Ru56": "H68 1.67, C65 2.28, 9 Ru at 2.65 to 2.77, S66 2.74", "C65": "H67 1.09, H69 1.09, S66 1.80, Ru56 2.28", "H68": "Ru56 1.67"}, "bader_charges_e": {"Ru51": -0.06, "Ru56": 0.06, "C65": -0.24, "H68": 0.01, "sum over the atoms from the gas": -0.15}, "work_function_eV": 4.23, "dipole_e_Å": 0.53, "other_bonds_since_the_reactants": "Ru52–S66, Ru53–S66 and Ru56–S66 formed"}, {"state": "the settled product", "bonded_neighbours_Å": {"Ru51": "9 Ru at 2.54 to 2.73", "Ru56": "C65 2.16, 9 Ru at 2.60 to 2.76, S66 2.76", "C65": "H67 1.09, H69 1.09, S66 1.77, Ru56 2.16", "H68": "Ru55 1.89, Ru54 1.89, Ru59 1.90"}, "bader_charges_e": {"Ru51": -0.05, "Ru56": 0.13, "C65": -0.28, "H68": -0.29}, "work_function_eV": 4.44, "dipole_e_Å": 0.4}]}], "other_sorts_that_were_searched": [{"sort": "scission of its C–S bond", "equation": "MeSH → SH* + CH₃*", "outcome": "The potential ranked it behind those above, so DFT didn't follow it."}], "rates": {"about": "Rates are by transition-state theory, from each named method's energies on r²SCAN+rVV10's structures, with a value for each temperature. The spread is the range of the methods' logarithms. rev-vdW-DF2 and optB88-vdW are close kin, so their agreement shows little. Gases are ideal, with their translation, rigid rotation, symmetry number and spin. Calculated vibrations are r²SCAN+rVV10's harmonic ones, of the whole molecule and of the surface's light atoms that it engages. A small imaginary one counts as real, and any under 50 cm⁻¹ is raised to that. Estimated vibrations come from a rule of ours, which turns a gas's rigid motions into soft vibrations and is fitted to calculated ones, so their prefactors are only typical ones. On 919 calculated states, most of them outside that fit, it misses the free energy's thermal part by 12% on average (about 13-fold in a rate at 280 °C), and by far more with bulky ligands, so it's shifted to match a like calculated state where there is one. Every site is taken to cover 0.2 nm², to match the calculated one, to ignore its neighbours and to trap each molecule that strikes it while it's empty. Desorption follows from that by detailed balance. “At once” marks a constant over kT/h, about 10¹³ s⁻¹, where this theory fails and no spread is given. A reaction's rate is how fast an unreacted site is converted for good, if that were its only reaction. A product can fall back until its by-product leaves, or until a further step uses it up, which is assumed to take a second. Only the time that a site spends unreacted is counted, so a rate can exceed that step's. An H atom that splits off an arriving molecule on a metal is assumed not to return. The rate includes the wait for a molecule, so it can't exceed the collisions, and methods that all reach that limit may still differ on the barrier. Tunnelling, other conformers and a weakly bound molecule's free gliding are left out, so the spread isn't the whole error. These are single steps on an ideal face, and not rates of growth.", "celsius": [150, 250, 350, 450], "gas_pressure_Pa": 10, "log10_collisions_with_a_site_per_second": [4.6, 4.5, 4.5, 4.5], "the_whole_molecule": {"vibrations": "calculated", "entropy_of_adsorption_J_per_mol_K_at_250_C_and_1_bar": -171, "desorption": {"log10_prefactor_per_second_at_250_C": 17.2, "arrhenius_activation_energy_eV_at_250_C": {"r²SCAN+rVV10": 1.7, "rev-vdW-DF2": 1.47, "optB88-vdW": 1.37}, "log10_rate_constant_per_second": {"r²SCAN+rVV10": [-3.0, 0.9, 3.5, 5.3], "rev-vdW-DF2": [-0.3, 3.0, 5.3, 6.9], "optB88-vdW": [0.9, 4.0, 6.1, 7.6], "spread": [3.9, 3.1, 2.6, 2.3]}}, "log10_share_of_sites_taken_if_it_did_not_react": {"r²SCAN+rVV10": [0.0, 0.0, 0.0, -0.9], "rev-vdW-DF2": [0.0, 0.0, -0.9, -2.5], "optB88-vdW": [0.0, -0.1, -1.7, -3.2], "spread": [0.0, 0.1, 1.7, 2.3]}}, "reactions": [{"equation": "MeSH → SMe* + H*, by S–H scission", "vibrations": "calculated", "over_its_transition_state_from_the_bound_molecule": {"log10_prefactor_per_second_at_250_C": 12.5, "arrhenius_activation_energy_eV_at_250_C": {"r²SCAN+rVV10": 0.13, "rev-vdW-DF2": 0.14, "optB88-vdW": 0.18}, "log10_rate_constant_per_second": {"r²SCAN+rVV10": [11.0, 11.3, 11.5, 11.6], "rev-vdW-DF2": [10.9, 11.2, 11.4, 11.5], "optB88-vdW": [10.4, 10.8, 11.1, 11.3], "spread": [0.6, 0.5, 0.4, 0.3]}}, "log10_reverse_rate_constant_per_second": {"r²SCAN+rVV10": [-6.8, -3.1, -0.6, 1.2], "rev-vdW-DF2": [-5.6, -2.2, 0.2, 1.9], "optB88-vdW": [-5.3, -1.9, 0.5, 2.1], "spread": [1.5, 1.2, 1.1, 0.9]}, "log10_chance_that_a_colliding_molecule_reacts_before_it_leaves": {"r²SCAN+rVV10": [0.0, 0.0, 0.0, 0.0], "rev-vdW-DF2": [0.0, 0.0, 0.0, 0.0], "optB88-vdW": [0.0, 0.0, 0.0, 0.0], "spread": [0.0, 0.0, 0.0, 0.0]}, "log10_rate_per_site_per_second_if_it_were_the_only_reaction": {"r²SCAN+rVV10": [4.6, 4.5, 4.5, 4.5], "rev-vdW-DF2": [4.6, 4.5, 4.5, 4.5], "optB88-vdW": [4.6, 4.5, 4.5, 4.5], "spread": [0.0, 0.0, 0.0, 0.0]}}, {"equation": "MeSH → CH₃S* + H*", "vibrations": "calculated and estimated", "over_its_transition_state_from_the_bound_molecule": {"log10_prefactor_per_second_at_250_C": 12.5, "log10_rate_constant_per_second": {"r²SCAN+rVV10": [11.0, 11.3, 11.5, 11.6], "rev-vdW-DF2": [10.8, 11.2, 11.4, 11.5], "optB88-vdW": [10.4, 10.8, 11.1, 11.3], "spread": [0.6, 0.5, 0.4, 0.3]}}, "log10_rate_per_site_per_second_if_it_were_the_only_reaction": {"r²SCAN+rVV10": [4.6, 4.5, 4.5, 4.5], "rev-vdW-DF2": [4.6, 4.5, 4.5, 4.5], "optB88-vdW": [4.6, 4.5, 4.5, 4.5], "spread": [0.0, 0.0, 0.0, 0.0]}}, {"equation": "MeSH → CH₃S* + H*, by C–H scission", "note": "By r²SCAN+rVV10 at 250 °C its H could return within a second, so its rate holds only if that H is carried off.", "vibrations": "calculated and estimated", "over_its_transition_state_from_the_bound_molecule": {"log10_prefactor_per_second_at_250_C": 12.5, "log10_rate_constant_per_second": {"r²SCAN+rVV10": [6.5, 7.7, 8.5, 9.0], "rev-vdW-DF2": [6.3, 7.5, 8.3, 8.9], "optB88-vdW": [5.1, 6.5, 7.5, 8.2], "spread": [1.4, 1.2, 1.0, 0.8]}}, "log10_rate_per_site_per_second_if_it_were_the_only_reaction": {"r²SCAN+rVV10": [4.6, 4.5, 4.5, 4.5], "rev-vdW-DF2": [4.6, 4.5, 4.5, 4.4], "optB88-vdW": [4.5, 4.5, 4.5, 4.3], "spread": [0.1, 0.0, 0.0, 0.2]}}]}, "run_times": ["placing of the adsorbate's starts, by geometry alone: 2 s on 4 vCPUs (AMD EPYC).", "relaxations with a learned potential, and not DFT, 2 runs (70 atoms): 1 to 24 s each on one shared H100.", "anneals by molecular dynamics, and relaxations with a learned potential, and not DFT, 4 runs (70 atoms): 31 to 55 s each on one shared H100.", "search for poses with the learned potential PET-MAD-S 1.6.0 and D3 (70 atoms): 720 s on 16 vCPUs (AMD EPYC).", "r²SCAN+rVV10 relaxation, with the learned potential PET-MAD choosing the steps, 10 runs (64 to 70 atoms): 82 to 435 s each on 16 vCPUs (AMD EPYC).", "r²SCAN+rVV10 single point, with a search for lower electronic states, 14 runs (64 to 70 atoms): 472 to 653 s each on 16 vCPUs (AMD EPYC).", "r²SCAN+rVV10 relaxation of a molecule in the DFT code, with the learned potential PET-MAD choosing the steps (6 atoms): 19 s on 8 vCPUs (AMD EPYC).", "r²SCAN+rVV10 single point of a molecule in the DFT code, with a search for lower electronic states (6 atoms): 22 s on 8 vCPUs (AMD EPYC).", "search for the step's paths with the learned potential PET-MAD and D3(BJ), 3 runs (70 atoms): 680 to 2,008 s each on 16 vCPUs (AMD EPYC).", "r²SCAN+rVV10 search for saddles and their ends in the DFT code, with the learned potential PET-MAD choosing the steps, 3 runs (70 atoms): 1,985 to 3,170 s each on 16 vCPUs (AMD EPYC).", "rev-vdW-DF2 single point of a molecule in the DFT code, with a search for lower electronic states (6 atoms): 13 s on 8 vCPUs (AMD EPYC).", "optB88-vdW single point of a molecule in the DFT code, with a search for lower electronic states (6 atoms): 12 s on 8 vCPUs (AMD EPYC).", "RPBE single point of a molecule in the DFT code, with a search for lower electronic states (6 atoms): 7 s on 8 vCPUs (AMD EPYC).", "rev-vdW-DF2 single point, with a search for lower electronic states, 3 runs (64 to 70 atoms): 245 to 663 s each on 16 vCPUs (AMD EPYC, Intel Xeon).", "optB88-vdW single point, with a search for lower electronic states, 3 runs (64 to 70 atoms): 218 to 238 s each on 16 vCPUs (AMD EPYC).", "RPBE single point, with a search for lower electronic states, 3 runs (64 to 70 atoms): 230 to 271 s each on 16 vCPUs (AMD EPYC).", "rev-vdW-DF2 single points on 3 structures in the DFT code, with a search for lower electronic states, 3 runs (70 atoms): 643 to 799 s each on 16 vCPUs (AMD EPYC).", "optB88-vdW single points on 3 structures in the DFT code, with a search for lower electronic states, 3 runs (70 atoms): 656 to 868 s each on 16 vCPUs (AMD EPYC).", "RPBE single points on 3 structures in the DFT code, with a search for lower electronic states, 3 runs (70 atoms): 659 to 876 s each on 16 vCPUs (AMD EPYC).", "r²SCAN+rVV10 force constants by finite differences in the DFT code, 4 runs (70 atoms): 1,211 to 1,819 s each on 16 vCPUs (AMD EPYC, Intel Xeon).", "r²SCAN+rVV10 force constants by finite differences in the DFT code (6 atoms): 107 s on 8 vCPUs (AMD EPYC)."]}